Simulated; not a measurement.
{"material": "amorphous Ti₀.₉Ta₀.₁O₂.₀₅ on 4H-SiC", "family": "amorphous insulators on GaN and silicon carbide", "design": {"channel": "4H-SiC", "host": "Ti", "guest": "Ta", "share": 0.1, "nitrogen": 0}, "what": "one periodic stack of amorphous Ti₀.₉Ta₀.₁O₂.₀₅ and 4H-SiC(0001), with two interfaces", "formula": "Ta4Ti31C120H24O84Si120", "method": "Quenched from the melt with the learned potential PET-MAD, and partly relaxed in r²SCAN with the channel's inner planes held. The barriers use this stack's line-up, HSE06 edges for the channel, and dielectric-dependent PBE0 edges for the vibrating glass. The channel is two mirrored halves, whose backs are capped with hydrogen and face each other across a gap.", "check_against_measurements": {"summary": "Barriers for holes were compared with 18 photoemission values from three groups, mostly of simple oxides on GaN. A change of insulator within one group's values was 0.63 eV off, against 1.03 eV for predicting no change, but among the metal oxides alone it was hardly better than predicting no change. Barriers for electrons failed the same check (1.6 eV off, no better than no change), and oxynitrides, the interface's own dipole and the other properties are unchecked.", "properties": {"barrier for holes": {"bar": "missed, with an error in a change of 0.63 eV, where 0.5 was allowed and predicting no change gives 1.03", "least_change_taken_as_resolved": "0.65 eV"}}, "failed": {"barrier for electrons": "an error in a change of 1.63 eV, against a bar of 0.50 and 1.60 for predicting no change"}}, "known_limit": "Against 12 measured cases on GaN and SiC, ten of this method's conduction edges were within about 0.8 eV, as often high as low. MgO's was about 3 eV too low, and that of an oxide of Al and Ti 1.5 eV too high. So a change in the barrier for electrons between insulators was no better than predicting none.", "caveats": ["By our own rule, a cell is partly crystallised if its cations' strongest Bragg peak is over half a perfect crystal's. Glassy ones have 0.15 to 0.4 of it, and some lie between.", "The hybrid's gaps of these glasses can miss those of real films by about 2 eV either way. Silica's is 9.9 eV against a measured 8.9 (Afanas'ev and Stesmans, 2000), and MgO's barriers on GaN are 2.3 eV for holes and 0.1 for electrons, against a measured 1.2 and 2.8 (Supardan and colleagues, 2019)."], "quench_ps": 13.8, "partly_crystallised": false, "strongest_bragg_peak_of_the_cations": 0.229, "barriers_ev": {"electrons": -0.458, "holes": 1.974}, "r2scan_gap_at_one_k_point_ev": 1.807, "largest_force_left_ev_angstrom": 0.135, "structure_from_learned_potential": {"lattice_angstrom": [[9.228, 5.328, 0.0], [-9.228, 5.328, 0.0], [0.0, 0.0, 46.396]], "sites_fractional": [["Si", 0.0025, 0.4993, 0.5913], ["Si", 0.1708, 0.8382, 0.5905], ["Si", 1.0, 0.0006, 0.5906], ["Si", 0.1661, 0.3336, 0.5903], ["Si", 0.339, 0.672, 0.5919], ["Si", 0.3286, 0.1673, 0.5889], ["Si", 0.5005, 0.5053, 0.5918], ["Si", 0.6678, 0.8383, 0.5893], ["Si", 0.4993, 0.0025, 0.5904], ["Si", 0.6609, 0.3399, 0.5942], ["Si", 0.8408, 0.6736, 0.5918], ["Si", 0.8358, 0.1707, 0.589], ["C", 0.1695, 0.6693, 0.5783], ["C", 0.3347, 0.003, 0.5763], ["C", 0.1631, 0.1673, 0.576], ["C", 0.3337, 0.5032, 0.5779], ["C", 0.501, 0.8371, 0.5764], ["C", 0.4978, 0.3372, 0.5777], ["C", 0.67, 0.6699, 0.5779], ["C", 0.8347, 0.0023, 0.5765], ["C", 0.6661, 0.1728, 0.5788], ["C", 0.8333, 0.5014, 0.5792], ["C", 0.004, 0.8371, 0.5768], ["C", 0.0019, 0.3358, 0.576], ["Si", 0.1672, 0.6669, 0.537], ["Si", 0.3334, 0.0002, 0.5361], ["Si", 0.1656, 0.1666, 0.536], ["Si", 0.3334, 0.5006, 0.5369], ["Si", 0.4998, 0.8338, 0.5362], ["Si", 0.5001, 0.3344, 0.5369], ["Si", 0.6673, 0.6669, 0.5369], ["Si", 0.8338, 0.0003, 0.5361], ["Si", 0.6662, 0.1684, 0.5371], ["Si", 0.8328, 0.4998, 0.5375], ["Si", 0.0007, 0.834, 0.5364], ["Si", 0.0006, 0.3339, 0.5361], ["C", 0.1667, 0.5, 0.5229], ["C", 0.3333, 0.8333, 0.5229], ["C", 0.1667, 1.0, 0.5229], ["C", 0.3333, 0.3333, 0.5229], ["C", 0.5, 0.6667, 0.5229], ["C", 0.5, 0.1667, 0.5229], ["C", 0.6667, 0.5, 0.5229], ["C", 0.8333, 0.8333, 0.5229], ["C", 0.6667, 1.0, 0.5229], ["C", 0.8333, 0.3333, 0.5229], ["C", 0.0, 0.6667, 0.5229], ["C", 0.0, 0.1667, 0.5229], ["Si", 0.1667, 0.5, 0.4821], ["Si", 0.3333, 0.8333, 0.4821], ["Si", 0.1667, 1.0, 0.4821], ["Si", 0.3333, 0.3333, 0.4821], ["Si", 0.5, 0.6667, 0.4821], ["Si", 0.5, 0.1667, 0.4821], ["Si", 0.6667, 0.5, 0.4821], ["Si", 0.8333, 0.8333, 0.4821], ["Si", 0.6667, 1.0, 0.4821], ["Si", 0.8333, 0.3333, 0.4821], ["Si", 0.0, 0.6667, 0.4821], ["Si", 0.0, 0.1667, 0.4821], ["C", 0.1667, 0.6667, 0.4685], ["C", 0.3333, 0.0, 0.4685], ["C", 0.1667, 0.1667, 0.4685], ["C", 0.3333, 0.5, 0.4685], ["C", 0.5, 0.8333, 0.4685], ["C", 0.5, 0.3333, 0.4685], ["C", 0.6667, 0.6667, 0.4685], ["C", 0.8333, 0.0, 0.4685], ["C", 0.6667, 0.1667, 0.4685], ["C", 0.8333, 0.5, 0.4685], ["C", 0.0, 0.8333, 0.4685], ["C", 0.0, 0.3333, 0.4685], ["Si", 0.1667, 0.6667, 0.4278], ["Si", 0.3333, 0.0, 0.4278], ["Si", 0.1667, 0.1667, 0.4278], ["Si", 0.3333, 0.5, 0.4278], ["Si", 0.5, 0.8333, 0.4278], ["Si", 0.5, 0.3333, 0.4278], ["Si", 0.6667, 0.6667, 0.4278], ["Si", 0.8333, 0.0, 0.4278], ["Si", 0.6667, 0.1667, 0.4278], ["Si", 0.8333, 0.5, 0.4278], ["Si", 0.0, 0.8333, 0.4278], ["Si", 0.0, 0.3333, 0.4278], ["C", 1.0, 0.5, 0.4144], ["C", 0.1667, 0.8333, 0.4144], ["C", 0.0, 0.0, 0.4144], ["C", 0.1667, 0.3333, 0.4144], ["C", 0.3333, 0.6667, 0.4144], ["C", 0.3333, 0.1667, 0.4144], ["C", 0.5, 0.5, 0.4144], ["C", 0.6667, 0.8333, 0.4144], ["C", 0.5, 1.0, 0.4144], ["C", 0.6667, 0.3333, 0.4144], ["C", 0.8333, 0.6667, 0.4144], ["C", 0.8333, 0.1667, 0.4144], ["Si", 1.0, 0.5, 0.3736], ["Si", 0.1667, 0.8333, 0.3736], ["Si", 0.0, 0.0, 0.3736], ["Si", 0.1667, 0.3333, 0.3736], ["Si", 0.3333, 0.6667, 0.3736], ["Si", 0.3333, 0.1667, 0.3736], ["Si", 0.5, 0.5, 0.3736], ["Si", 0.6667, 0.8333, 0.3736], ["Si", 0.5, 1.0, 0.3736], ["Si", 0.6667, 0.3333, 0.3736], ["Si", 0.8333, 0.6667, 0.3736], ["Si", 0.8333, 0.1667, 0.3736], ["C", 0.1667, 0.6667, 0.36], ["C", 0.3333, 0.0, 0.36], ["C", 0.1667, 0.1667, 0.36], ["C", 0.3333, 0.5, 0.36], ["C", 0.5, 0.8333, 0.36], ["C", 0.5, 0.3333, 0.36], ["C", 0.6667, 0.6667, 0.36], ["C", 0.8333, 0.0, 0.36], ["C", 0.6667, 0.1667, 0.36], ["C", 0.8333, 0.5, 0.36], ["C", 0.0, 0.8333, 0.36], ["C", 0.0, 0.3333, 0.36], ["H", 0.1667, 0.6667, 0.3369], ["H", 0.3333, 0.0, 0.3369], ["H", 0.1667, 0.1667, 0.3369], ["H", 0.3333, 0.5, 0.3369], ["H", 0.5, 0.8333, 0.3369], ["H", 0.5, 0.3333, 0.3369], ["H", 0.6667, 0.6667, 0.3369], ["H", 0.8333, 0.0, 0.3369], ["H", 0.6667, 0.1667, 0.3369], ["H", 0.8333, 0.5, 0.3369], ["H", 0.0, 0.8333, 0.3369], ["H", 0.0, 0.3333, 0.3369], ["Si", 0.995, 0.5046, 0.9988], ["Si", 0.1654, 0.8342, 0.9983], ["Si", 0.9965, 0.0045, 0.9998], ["Si", 0.1654, 0.3389, 0.9997], ["Si", 0.3338, 0.6707, 0.0015], ["Si", 0.3305, 0.1724, 0.9998], ["Si", 0.496, 0.503, 0.0005], ["Si", 0.6677, 0.8399, 0.9997], ["Si", 0.4988, 0.0076, 0.9996], ["Si", 0.6613, 0.3371, 0.0015], ["Si", 0.8285, 0.6659, 0.9991], ["Si", 0.8274, 0.1689, 0.0001], ["C", 0.1643, 0.6684, 0.0132], ["C", 0.3294, 0.0032, 0.0126], ["C", 0.1635, 0.1704, 0.0133], ["C", 0.3308, 0.5024, 0.0144], ["C", 0.5001, 0.8394, 0.0131], ["C", 0.4962, 0.3368, 0.0143], ["C", 0.664, 0.6701, 0.013], ["C", 0.8322, 0.0047, 0.014], ["C", 0.6645, 0.1716, 0.0144], ["C", 0.8301, 0.5019, 0.0141], ["C", 0.9978, 0.8357, 0.0118], ["C", 0.9972, 0.3369, 0.0122], ["Si", 0.1659, 0.6669, 0.054], ["Si", 0.3324, 0.0004, 0.0537], ["Si", 0.1661, 0.1672, 0.0541], ["Si", 0.3329, 0.5, 0.0546], ["Si", 0.5004, 0.8347, 0.054], ["Si", 0.4994, 0.3338, 0.0546], ["Si", 0.6663, 0.6672, 0.0539], ["Si", 0.8333, 0.0008, 0.0543], ["Si", 0.6665, 0.1675, 0.0545], ["Si", 0.833, 0.5003, 0.0543], ["Si", 0.9998, 0.8337, 0.0534], ["Si", 0.9995, 0.3341, 0.0537], ["C", 0.1667, 0.5, 0.0677], ["C", 0.3333, 0.8333, 0.0677], ["C", 0.1667, 1.0, 0.0677], ["C", 0.3333, 0.3333, 0.0677], ["C", 0.5, 0.6667, 0.0677], ["C", 0.5, 0.1667, 0.0677], ["C", 0.6667, 0.5, 0.0677], ["C", 0.8333, 0.8333, 0.0677], ["C", 0.6667, 1.0, 0.0677], ["C", 0.8333, 0.3333, 0.0677], ["C", 0.0, 0.6667, 0.0677], ["C", 0.0, 0.1667, 0.0677], ["Si", 0.1667, 0.5, 0.1085], ["Si", 0.3333, 0.8333, 0.1085], ["Si", 0.1667, 1.0, 0.1085], ["Si", 0.3333, 0.3333, 0.1085], ["Si", 0.5, 0.6667, 0.1085], ["Si", 0.5, 0.1667, 0.1085], ["Si", 0.6667, 0.5, 0.1085], ["Si", 0.8333, 0.8333, 0.1085], ["Si", 0.6667, 1.0, 0.1085], ["Si", 0.8333, 0.3333, 0.1085], ["Si", 0.0, 0.6667, 0.1085], ["Si", 0.0, 0.1667, 0.1085], ["C", 0.1667, 0.6667, 0.1221], ["C", 0.3333, 0.0, 0.1221], ["C", 0.1667, 0.1667, 0.1221], ["C", 0.3333, 0.5, 0.1221], ["C", 0.5, 0.8333, 0.1221], ["C", 0.5, 0.3333, 0.1221], ["C", 0.6667, 0.6667, 0.1221], ["C", 0.8333, 0.0, 0.1221], ["C", 0.6667, 0.1667, 0.1221], ["C", 0.8333, 0.5, 0.1221], ["C", 0.0, 0.8333, 0.1221], ["C", 0.0, 0.3333, 0.1221], ["Si", 0.1667, 0.6667, 0.1628], ["Si", 0.3333, 0.0, 0.1628], ["Si", 0.1667, 0.1667, 0.1628], ["Si", 0.3333, 0.5, 0.1628], ["Si", 0.5, 0.8333, 0.1628], ["Si", 0.5, 0.3333, 0.1628], ["Si", 0.6667, 0.6667, 0.1628], ["Si", 0.8333, 0.0, 0.1628], ["Si", 0.6667, 0.1667, 0.1628], ["Si", 0.8333, 0.5, 0.1628], ["Si", 0.0, 0.8333, 0.1628], ["Si", 0.0, 0.3333, 0.1628], ["C", 1.0, 0.5, 0.1763], ["C", 0.1667, 0.8333, 0.1763], ["C", 0.0, 0.0, 0.1763], ["C", 0.1667, 0.3333, 0.1763], ["C", 0.3333, 0.6667, 0.1763], ["C", 0.3333, 0.1667, 0.1763], ["C", 0.5, 0.5, 0.1763], ["C", 0.6667, 0.8333, 0.1763], ["C", 0.5, 1.0, 0.1763], ["C", 0.6667, 0.3333, 0.1763], ["C", 0.8333, 0.6667, 0.1763], ["C", 0.8333, 0.1667, 0.1763], ["Si", 1.0, 0.5, 0.2171], ["Si", 0.1667, 0.8333, 0.2171], ["Si", 0.0, 0.0, 0.2171], ["Si", 0.1667, 0.3333, 0.2171], ["Si", 0.3333, 0.6667, 0.2171], ["Si", 0.3333, 0.1667, 0.2171], ["Si", 0.5, 0.5, 0.2171], ["Si", 0.6667, 0.8333, 0.2171], ["Si", 0.5, 1.0, 0.2171], ["Si", 0.6667, 0.3333, 0.2171], ["Si", 0.8333, 0.6667, 0.2171], ["Si", 0.8333, 0.1667, 0.2171], ["C", 0.1667, 0.6667, 0.2307], ["C", 0.3333, 0.0, 0.2307], ["C", 0.1667, 0.1667, 0.2307], ["C", 0.3333, 0.5, 0.2307], ["C", 0.5, 0.8333, 0.2307], ["C", 0.5, 0.3333, 0.2307], ["C", 0.6667, 0.6667, 0.2307], ["C", 0.8333, 0.0, 0.2307], ["C", 0.6667, 0.1667, 0.2307], ["C", 0.8333, 0.5, 0.2307], ["C", 0.0, 0.8333, 0.2307], ["C", 0.0, 0.3333, 0.2307], ["H", 0.1667, 0.6667, 0.2537], ["H", 0.3333, 0.0, 0.2537], ["H", 0.1667, 0.1667, 0.2537], ["H", 0.3333, 0.5, 0.2537], ["H", 0.5, 0.8333, 0.2537], ["H", 0.5, 0.3333, 0.2537], ["H", 0.6667, 0.6667, 0.2537], ["H", 0.8333, 0.0, 0.2537], ["H", 0.6667, 0.1667, 0.2537], ["H", 0.8333, 0.5, 0.2537], ["H", 0.0, 0.8333, 0.2537], ["H", 0.0, 0.3333, 0.2537], ["O", 0.7055, 0.8538, 0.6734], ["Ti", 0.7478, 0.7613, 0.7033], ["Ti", 0.1766, 0.9696, 0.7718], ["O", 0.3021, 0.1569, 0.6233], ["O", 0.5795, 0.5847, 0.6761], ["O", 0.4474, 0.7982, 0.6757], ["O", 0.5417, 0.8438, 0.8656], ["O", 0.4804, 0.1873, 0.9194], ["O", 0.8307, 0.2569, 0.8052], ["O", 0.6027, 0.4425, 0.7715], ["O", 0.1448, 0.1613, 0.7178], ["Ti", 0.3336, 0.7703, 0.7961], ["O", 0.6683, 0.8498, 0.6247], ["O", 0.16, 0.3195, 0.6258], ["O", 0.279, 0.6876, 0.721], ["O", 0.2737, 0.8743, 0.9051], ["O", 0.0571, 0.2586, 0.8507], ["O", 0.998, 0.1735, 0.667], ["O", 0.7341, 0.9494, 0.8236], ["Ti", 0.1333, 0.1685, 0.9372], ["Ti", 0.596, 0.6066, 0.7626], ["O", 0.4269, 0.2766, 0.727], ["O", 0.1712, 0.822, 0.9633], ["O", 0.0141, 0.4817, 0.6258], ["Ta", 0.3214, 0.527, 0.9374], ["O", 0.5889, 0.7533, 0.7307], ["O", 0.0033, 0.956, 0.767], ["O", 0.4747, 0.0776, 0.8672], ["O", 0.9912, 0.0634, 0.8168], ["Ti", 0.0314, 0.5964, 0.771], ["O", 0.8903, 0.7424, 0.6827], ["O", 0.644, 0.351, 0.6914], ["O", 0.1748, 0.3501, 0.9638], ["Ti", 0.8131, 0.0407, 0.654], ["O", 0.3415, 0.663, 0.9664], ["O", 0.6891, 0.8596, 0.9649], ["Ti", 0.6513, 0.6624, 0.9], ["O", 0.647, 0.5016, 0.9184], ["O", 0.4808, 0.9925, 0.6256], ["O", 0.323, 0.3486, 0.9212], ["O", 0.3997, 0.522, 0.7622], ["O", 0.3594, 0.2816, 0.6712], ["O", 0.8863, 0.2115, 0.7203], ["O", 0.1456, 0.7871, 0.7818], ["Ti", 0.552, 0.4047, 0.6607], ["O", 0.424, 0.6872, 0.8155], ["O", 0.3658, 0.6913, 0.627], ["O", 0.5821, 0.0292, 0.7192], ["O", 0.5643, 0.2356, 0.8126], ["Ti", 0.8102, 0.9856, 0.9364], ["O", 0.6999, 0.5979, 0.7291], ["Ta", 0.9714, 0.1175, 0.7381], ["O", 0.4404, 0.8505, 0.7654], ["Ti", 0.8368, 0.5156, 0.9386], ["Ti", 0.1675, 0.191, 0.8344], ["O", 0.3294, 0.1952, 0.9648], ["O", 0.1968, 0.5726, 0.9188], ["O", 0.8487, 0.1714, 0.6238], ["Ti", 0.4791, 0.3419, 0.9387], ["O", 0.9827, 0.5146, 0.9638], ["O", 0.6952, 0.7328, 0.7927], ["Ti", 0.6633, 0.1755, 0.9417], ["Ti", 0.603, 0.0204, 0.8792], ["Ti", 0.0289, 0.3663, 0.6544], ["O", 0.977, 0.6541, 0.9155], ["O", 0.9931, 0.0223, 0.9642], ["O", 0.7022, 0.2901, 0.7471], ["O", 0.7855, 0.8458, 0.9112], ["O", 0.6643, 0.0305, 0.9176], ["O", 0.6339, 0.3538, 0.629], ["O", 0.9773, 0.1464, 0.9201], ["O", 0.2826, 0.3556, 0.8148], ["O", 0.3673, 0.9203, 0.8193], ["O", 0.8071, 0.1606, 0.9647], ["O", 0.1396, 0.7418, 0.6736], ["Ti", 0.8783, 0.1604, 0.8322], ["O", 0.9967, 0.5629, 0.7331], ["Ti", 0.0092, 0.8208, 0.6537], ["O", 0.1324, 0.0095, 0.6721], ["O", 0.5116, 0.033, 0.9653], ["Ti", 0.4016, 0.0979, 0.8294], ["Ti", 0.7198, 0.3256, 0.7881], ["O", 0.8708, 0.696, 0.6265], ["Ti", 0.3228, 0.059, 0.8957], ["O", 0.1736, 0.0608, 0.9133], ["Ta", 0.3487, 0.8806, 0.6555], ["Ti", 0.4745, 0.8312, 0.7268], ["Ti", 0.7193, 0.2001, 0.7058], ["Ti", 0.6156, 0.3903, 0.7315], ["O", 0.72, 0.1179, 0.6714], ["O", 0.8089, 0.0309, 0.767], ["O", 0.1819, 0.8475, 0.6261], ["Ti", 0.8422, 0.9287, 0.7915], ["O", 0.6406, 0.659, 0.8607], ["O", 0.8726, 0.9329, 0.7182], ["O", 0.9997, 0.9941, 0.6266], ["O", 0.7674, 0.1454, 0.8627], ["O", 0.9339, 0.4143, 0.6821], ["O", 0.1903, 0.4937, 0.675], ["Ta", 0.1098, 0.5874, 0.6981], ["Ti", 0.2852, 0.1222, 0.7067], ["O", 0.1709, 0.5619, 0.7872], ["O", 0.4795, 0.4933, 0.9651], ["Ti", 0.1796, 0.1695, 0.6497], ["O", 0.2755, 0.1287, 0.8579], ["O", 0.6476, 0.337, 0.9655], ["Ti", 0.5923, 0.7658, 0.836], ["O", 0.2589, 0.0927, 0.8025], ["O", 0.3738, 0.0203, 0.6804], ["O", 0.7832, 0.3379, 0.9217], ["O", 0.8679, 0.5158, 0.7909], ["O", 0.5056, 0.523, 0.6272], ["Ti", 0.1567, 0.7235, 0.9293], ["O", 0.0959, 0.2759, 0.7653], ["Ti", 0.2401, 0.4269, 0.7833], ["O", 0.8189, 0.6444, 0.9646], ["O", 0.2553, 0.9961, 0.7367], ["O", 0.4827, 0.6394, 0.9137], ["Ti", 0.5343, 0.7052, 0.6523]]}, "structure_after_r2scan": {"lattice_angstrom": [[9.228, 5.328, 0.0], [-9.228, 5.328, 0.0], [0.0, 0.0, 46.396]], "sites_fractional": [["Si", 0.0026, 0.4939, 0.5914], ["Si", 0.1716, 0.8328, 0.5903], ["Si", 0.0, 0.9991, 0.5896], ["Si", 0.1684, 0.3287, 0.5903], ["Si", 0.3352, 0.667, 0.5908], ["Si", 0.3286, 0.1626, 0.5886], ["Si", 0.5012, 0.5047, 0.5908], ["Si", 0.6677, 0.8339, 0.5888], ["Si", 0.5003, 0.9978, 0.5903], ["Si", 0.6612, 0.3344, 0.5939], ["Si", 0.843, 0.6704, 0.5921], ["Si", 0.8375, 0.1671, 0.59], ["C", 0.1667, 0.6641, 0.5775], ["C", 0.3358, 0.9991, 0.5765], ["C", 0.1648, 0.1642, 0.5755], ["C", 0.3331, 0.4995, 0.5774], ["C", 0.5008, 0.8328, 0.5763], ["C", 0.4982, 0.3342, 0.5781], ["C", 0.6726, 0.6677, 0.5776], ["C", 0.8336, 0.9995, 0.5763], ["C", 0.6676, 0.1689, 0.5793], ["C", 0.8336, 0.4976, 0.5796], ["C", 0.0052, 0.8347, 0.5771], ["C", 0.0027, 0.3313, 0.5764], ["Si", 0.1664, 0.6658, 0.5367], ["Si", 0.3335, 0.9994, 0.5361], ["Si", 0.1659, 0.1663, 0.5357], ["Si", 0.3328, 0.4997, 0.5366], ["Si", 0.4998, 0.8331, 0.5361], ["Si", 0.5, 0.3338, 0.5369], ["Si", 0.6681, 0.6667, 0.5367], ["Si", 0.8335, 0.0, 0.536], ["Si", 0.6667, 0.1676, 0.5372], ["Si", 0.8329, 0.4992, 0.5375], ["Si", 0.001, 0.8335, 0.5364], ["Si", 0.0007, 0.333, 0.5362], ["C", 0.1667, 0.5, 0.5229], ["C", 0.3333, 0.8333, 0.5229], ["C", 0.1667, 1.0, 0.5229], ["C", 0.3333, 0.3333, 0.5229], ["C", 0.5, 0.6667, 0.5229], ["C", 0.5, 0.1667, 0.5229], ["C", 0.6667, 0.5, 0.5229], ["C", 0.8333, 0.8333, 0.5229], ["C", 0.6667, 1.0, 0.5229], ["C", 0.8333, 0.3333, 0.5229], ["C", 0.0, 0.6667, 0.5229], ["C", 0.0, 0.1667, 0.5229], ["Si", 0.1667, 0.5, 0.4821], ["Si", 0.3333, 0.8333, 0.4821], ["Si", 0.1667, 1.0, 0.4821], ["Si", 0.3333, 0.3333, 0.4821], ["Si", 0.5, 0.6667, 0.4821], ["Si", 0.5, 0.1667, 0.4821], ["Si", 0.6667, 0.5, 0.4821], ["Si", 0.8333, 0.8333, 0.4821], ["Si", 0.6667, 1.0, 0.4821], ["Si", 0.8333, 0.3333, 0.4821], ["Si", 0.0, 0.6667, 0.4821], ["Si", 0.0, 0.1667, 0.4821], ["C", 0.1667, 0.6667, 0.4685], ["C", 0.3333, 0.0, 0.4685], ["C", 0.1667, 0.1667, 0.4685], ["C", 0.3333, 0.5, 0.4685], ["C", 0.5, 0.8333, 0.4685], ["C", 0.5, 0.3333, 0.4685], ["C", 0.6667, 0.6667, 0.4685], ["C", 0.8333, 0.0, 0.4685], ["C", 0.6667, 0.1667, 0.4685], ["C", 0.8333, 0.5, 0.4685], ["C", 0.0, 0.8333, 0.4685], ["C", 0.0, 0.3333, 0.4685], ["Si", 0.1667, 0.6667, 0.4278], ["Si", 0.3333, 0.0, 0.4278], ["Si", 0.1667, 0.1667, 0.4278], ["Si", 0.3333, 0.5, 0.4278], ["Si", 0.5, 0.8333, 0.4278], ["Si", 0.5, 0.3333, 0.4278], ["Si", 0.6667, 0.6667, 0.4278], ["Si", 0.8333, 0.0, 0.4278], ["Si", 0.6667, 0.1667, 0.4278], ["Si", 0.8333, 0.5, 0.4278], ["Si", 0.0, 0.8333, 0.4278], ["Si", 0.0, 0.3333, 0.4278], ["C", 1.0, 0.5, 0.4144], ["C", 0.1667, 0.8333, 0.4144], ["C", 0.0, 0.0, 0.4144], ["C", 0.1667, 0.3333, 0.4144], ["C", 0.3333, 0.6667, 0.4144], ["C", 0.3333, 0.1667, 0.4144], ["C", 0.5, 0.5, 0.4144], ["C", 0.6667, 0.8333, 0.4144], ["C", 0.5, 1.0, 0.4144], ["C", 0.6667, 0.3333, 0.4144], ["C", 0.8333, 0.6667, 0.4144], ["C", 0.8333, 0.1667, 0.4144], ["Si", 1.0, 0.5, 0.3736], ["Si", 0.1667, 0.8333, 0.3736], ["Si", 0.0, 0.0, 0.3736], ["Si", 0.1667, 0.3333, 0.3736], ["Si", 0.3333, 0.6667, 0.3736], ["Si", 0.3333, 0.1667, 0.3736], ["Si", 0.5, 0.5, 0.3736], ["Si", 0.6667, 0.8333, 0.3736], ["Si", 0.5, 1.0, 0.3736], ["Si", 0.6667, 0.3333, 0.3736], ["Si", 0.8333, 0.6667, 0.3736], ["Si", 0.8333, 0.1667, 0.3736], ["C", 0.1667, 0.6667, 0.36], ["C", 0.3333, 0.0, 0.36], ["C", 0.1667, 0.1667, 0.36], ["C", 0.3333, 0.5, 0.36], ["C", 0.5, 0.8333, 0.36], ["C", 0.5, 0.3333, 0.36], ["C", 0.6667, 0.6667, 0.36], ["C", 0.8333, 0.0, 0.36], ["C", 0.6667, 0.1667, 0.36], ["C", 0.8333, 0.5, 0.36], ["C", 0.0, 0.8333, 0.36], ["C", 0.0, 0.3333, 0.36], ["H", 0.1667, 0.6667, 0.3369], ["H", 0.3333, 0.0, 0.3369], ["H", 0.1667, 0.1667, 0.3369], ["H", 0.3333, 0.5, 0.3369], ["H", 0.5, 0.8333, 0.3369], ["H", 0.5, 0.3333, 0.3369], ["H", 0.6667, 0.6667, 0.3369], ["H", 0.8333, 0.0, 0.3369], ["H", 0.6667, 0.1667, 0.3369], ["H", 0.8333, 0.5, 0.3369], ["H", 0.0, 0.8333, 0.3369], ["H", 0.0, 0.3333, 0.3369], ["Si", 0.9971, 0.5021, 0.9994], ["Si", 0.1664, 0.8311, 0.9988], ["Si", 0.9978, 0.0009, 0.0002], ["Si", 0.1659, 0.3348, 0.9998], ["Si", 0.3332, 0.6668, 0.0013], ["Si", 0.3314, 0.1685, 0.0003], ["Si", 0.4969, 0.4996, 0.0006], ["Si", 0.6686, 0.8361, 1.0], ["Si", 0.4997, 0.0041, 0.9997], ["Si", 0.6623, 0.3334, 0.0017], ["Si", 0.8294, 0.6627, 0.9992], ["Si", 0.829, 0.1656, 0.0004], ["C", 0.1656, 0.666, 0.0135], ["C", 0.3307, 0.0003, 0.0128], ["C", 0.1644, 0.1674, 0.0134], ["C", 0.3314, 0.4997, 0.0142], ["C", 0.5001, 0.8356, 0.0128], ["C", 0.4972, 0.3339, 0.0143], ["C", 0.6649, 0.667, 0.013], ["C", 0.8333, 0.0018, 0.0141], ["C", 0.6656, 0.1684, 0.0143], ["C", 0.8311, 0.499, 0.014], ["C", 0.9985, 0.8327, 0.012], ["C", 0.9983, 0.3341, 0.0122], ["Si", 0.1662, 0.6664, 0.0541], ["Si", 0.3326, 0.9998, 0.0538], ["Si", 0.1662, 0.1667, 0.0542], ["Si", 0.3328, 0.4996, 0.0545], ["Si", 0.5002, 0.8339, 0.0539], ["Si", 0.4995, 0.3334, 0.0546], ["Si", 0.6663, 0.6666, 0.0539], ["Si", 0.8334, 0.0003, 0.0544], ["Si", 0.6666, 0.167, 0.0545], ["Si", 0.833, 0.4997, 0.0544], ["Si", 0.9997, 0.8331, 0.0535], ["Si", 0.9996, 0.3335, 0.0538], ["C", 0.1667, 0.5, 0.0677], ["C", 0.3333, 0.8333, 0.0677], ["C", 0.1667, 1.0, 0.0677], ["C", 0.3333, 0.3333, 0.0677], ["C", 0.5, 0.6667, 0.0677], ["C", 0.5, 0.1667, 0.0677], ["C", 0.6667, 0.5, 0.0677], ["C", 0.8333, 0.8333, 0.0677], ["C", 0.6667, 1.0, 0.0677], ["C", 0.8333, 0.3333, 0.0677], ["C", 0.0, 0.6667, 0.0677], ["C", 0.0, 0.1667, 0.0677], ["Si", 0.1667, 0.5, 0.1085], ["Si", 0.3333, 0.8333, 0.1085], ["Si", 0.1667, 1.0, 0.1085], ["Si", 0.3333, 0.3333, 0.1085], ["Si", 0.5, 0.6667, 0.1085], ["Si", 0.5, 0.1667, 0.1085], ["Si", 0.6667, 0.5, 0.1085], ["Si", 0.8333, 0.8333, 0.1085], ["Si", 0.6667, 1.0, 0.1085], ["Si", 0.8333, 0.3333, 0.1085], ["Si", 0.0, 0.6667, 0.1085], ["Si", 0.0, 0.1667, 0.1085], ["C", 0.1667, 0.6667, 0.1221], ["C", 0.3333, 0.0, 0.1221], ["C", 0.1667, 0.1667, 0.1221], ["C", 0.3333, 0.5, 0.1221], ["C", 0.5, 0.8333, 0.1221], ["C", 0.5, 0.3333, 0.1221], ["C", 0.6667, 0.6667, 0.1221], ["C", 0.8333, 0.0, 0.1221], ["C", 0.6667, 0.1667, 0.1221], ["C", 0.8333, 0.5, 0.1221], ["C", 0.0, 0.8333, 0.1221], ["C", 0.0, 0.3333, 0.1221], ["Si", 0.1667, 0.6667, 0.1628], ["Si", 0.3333, 0.0, 0.1628], ["Si", 0.1667, 0.1667, 0.1628], ["Si", 0.3333, 0.5, 0.1628], ["Si", 0.5, 0.8333, 0.1628], ["Si", 0.5, 0.3333, 0.1628], ["Si", 0.6667, 0.6667, 0.1628], ["Si", 0.8333, 0.0, 0.1628], ["Si", 0.6667, 0.1667, 0.1628], ["Si", 0.8333, 0.5, 0.1628], ["Si", 0.0, 0.8333, 0.1628], ["Si", 0.0, 0.3333, 0.1628], ["C", 1.0, 0.5, 0.1763], ["C", 0.1667, 0.8333, 0.1763], ["C", 0.0, 0.0, 0.1763], ["C", 0.1667, 0.3333, 0.1763], ["C", 0.3333, 0.6667, 0.1763], ["C", 0.3333, 0.1667, 0.1763], ["C", 0.5, 0.5, 0.1763], ["C", 0.6667, 0.8333, 0.1763], ["C", 0.5, 1.0, 0.1763], ["C", 0.6667, 0.3333, 0.1763], ["C", 0.8333, 0.6667, 0.1763], ["C", 0.8333, 0.1667, 0.1763], ["Si", 1.0, 0.5, 0.2171], ["Si", 0.1667, 0.8333, 0.2171], ["Si", 0.0, 0.0, 0.2171], ["Si", 0.1667, 0.3333, 0.2171], ["Si", 0.3333, 0.6667, 0.2171], ["Si", 0.3333, 0.1667, 0.2171], ["Si", 0.5, 0.5, 0.2171], ["Si", 0.6667, 0.8333, 0.2171], ["Si", 0.5, 1.0, 0.2171], ["Si", 0.6667, 0.3333, 0.2171], ["Si", 0.8333, 0.6667, 0.2171], ["Si", 0.8333, 0.1667, 0.2171], ["C", 0.1667, 0.6667, 0.2307], ["C", 0.3333, 0.0, 0.2307], ["C", 0.1667, 0.1667, 0.2307], ["C", 0.3333, 0.5, 0.2307], ["C", 0.5, 0.8333, 0.2307], ["C", 0.5, 0.3333, 0.2307], ["C", 0.6667, 0.6667, 0.2307], ["C", 0.8333, 0.0, 0.2307], ["C", 0.6667, 0.1667, 0.2307], ["C", 0.8333, 0.5, 0.2307], ["C", 0.0, 0.8333, 0.2307], ["C", 0.0, 0.3333, 0.2307], ["H", 0.1667, 0.6667, 0.2537], ["H", 0.3333, 0.0, 0.2537], ["H", 0.1667, 0.1667, 0.2537], ["H", 0.3333, 0.5, 0.2537], ["H", 0.5, 0.8333, 0.2537], ["H", 0.5, 0.3333, 0.2537], ["H", 0.6667, 0.6667, 0.2537], ["H", 0.8333, 0.0, 0.2537], ["H", 0.6667, 0.1667, 0.2537], ["H", 0.8333, 0.5, 0.2537], ["H", 0.0, 0.8333, 0.2537], ["H", 0.0, 0.3333, 0.2537], ["O", 0.7471, 0.8152, 0.6702], ["Ti", 0.765, 0.7061, 0.7018], ["Ti", 0.1888, 0.9195, 0.7713], ["O", 0.2991, 0.1431, 0.623], ["O", 0.5996, 0.5458, 0.6753], ["O", 0.4702, 0.7692, 0.6739], ["O", 0.548, 0.8129, 0.8673], ["O", 0.4875, 0.1788, 0.9192], ["O", 0.8572, 0.204, 0.8045], ["O", 0.5995, 0.3943, 0.771], ["O", 0.1502, 0.11, 0.7165], ["Ti", 0.347, 0.7206, 0.7963], ["O", 0.6703, 0.8423, 0.6245], ["O", 0.1648, 0.3069, 0.6258], ["O", 0.2905, 0.6496, 0.7186], ["O", 0.2829, 0.8567, 0.9075], ["O", 0.0777, 0.2144, 0.8497], ["O", 0.0074, 0.1508, 0.6672], ["O", 0.7492, 0.8979, 0.8244], ["Ti", 0.1412, 0.1587, 0.937], ["Ti", 0.5988, 0.5612, 0.7599], ["O", 0.4326, 0.2122, 0.728], ["O", 0.1722, 0.8175, 0.9638], ["O", 0.0121, 0.4702, 0.6261], ["Ta", 0.3215, 0.5154, 0.9377], ["O", 0.5964, 0.7031, 0.7275], ["O", 0.0162, 0.9072, 0.7675], ["O", 0.4913, 0.0516, 0.8684], ["O", 0.0059, 0.0136, 0.8168], ["Ti", 0.0429, 0.5476, 0.7721], ["O", 0.9083, 0.6801, 0.6855], ["O", 0.6478, 0.2961, 0.6922], ["O", 0.1765, 0.3406, 0.9638], ["Ti", 0.8346, 0.0078, 0.6511], ["O", 0.3331, 0.6545, 0.9658], ["O", 0.691, 0.8529, 0.9651], ["Ti", 0.6566, 0.651, 0.9025], ["O", 0.6521, 0.4916, 0.9198], ["O", 0.4855, 0.9821, 0.6257], ["O", 0.3258, 0.3388, 0.9214], ["O", 0.4013, 0.4771, 0.7594], ["O", 0.3636, 0.2408, 0.673], ["O", 0.8945, 0.1612, 0.7196], ["O", 0.1595, 0.739, 0.7829], ["Ti", 0.5629, 0.3581, 0.6648], ["O", 0.4387, 0.6411, 0.8162], ["O", 0.3492, 0.6836, 0.6258], ["O", 0.5888, 0.9827, 0.7194], ["O", 0.5832, 0.1833, 0.8124], ["Ti", 0.8185, 0.9773, 0.9376], ["O", 0.7017, 0.5399, 0.7279], ["Ta", 0.9788, 0.0651, 0.7369], ["O", 0.4499, 0.7935, 0.7652], ["Ti", 0.8407, 0.51, 0.9392], ["Ti", 0.1849, 0.1451, 0.8324], ["O", 0.3315, 0.1865, 0.965], ["O", 0.1955, 0.5547, 0.9182], ["O", 0.8578, 0.1672, 0.6251], ["Ti", 0.4823, 0.3302, 0.9395], ["O", 0.9898, 0.513, 0.964], ["O", 0.71, 0.6852, 0.7883], ["Ti", 0.6665, 0.166, 0.9416], ["Ti", 0.6184, 0.9952, 0.8798], ["Ti", 0.0203, 0.3374, 0.6514], ["O", 0.9847, 0.6463, 0.9165], ["O", 0.996, 0.0156, 0.9643], ["O", 0.7146, 0.2401, 0.7488], ["O", 0.7927, 0.8363, 0.9123], ["O", 0.6725, 0.0203, 0.9183], ["O", 0.6354, 0.3389, 0.6295], ["O", 0.9856, 0.1361, 0.9198], ["O", 0.3005, 0.3094, 0.8125], ["O", 0.3875, 0.8751, 0.8198], ["O", 0.8114, 0.1548, 0.9648], ["O", 0.1528, 0.7036, 0.6717], ["Ti", 0.8981, 0.1101, 0.8329], ["O", 0.0122, 0.5124, 0.7346], ["Ti", 0.0215, 0.7772, 0.6552], ["O", 0.1236, 0.9675, 0.6692], ["O", 0.5148, 0.0281, 0.9652], ["Ti", 0.4173, 0.051, 0.8293], ["Ti", 0.7424, 0.2675, 0.789], ["O", 0.877, 0.6897, 0.627], ["Ti", 0.3315, 0.0376, 0.8966], ["O", 0.1873, 0.0515, 0.9133], ["Ta", 0.3592, 0.843, 0.6529], ["Ti", 0.4844, 0.7846, 0.7255], ["Ti", 0.7275, 0.1506, 0.7044], ["Ti", 0.6182, 0.3335, 0.7348], ["O", 0.7259, 0.0662, 0.6712], ["O", 0.8195, 0.9812, 0.767], ["O", 0.1857, 0.8297, 0.6261], ["Ti", 0.8522, 0.8772, 0.791], ["O", 0.6499, 0.6277, 0.8634], ["O", 0.8804, 0.877, 0.719], ["O", 0.993, 0.9987, 0.6251], ["O", 0.7846, 0.1065, 0.8623], ["O", 0.9338, 0.3766, 0.6821], ["O", 0.1894, 0.4571, 0.6739], ["Ta", 0.1158, 0.5485, 0.6972], ["Ti", 0.2926, 0.0689, 0.7056], ["O", 0.183, 0.5129, 0.788], ["O", 0.4803, 0.4859, 0.9652], ["Ti", 0.1807, 0.1476, 0.6506], ["O", 0.2865, 0.0848, 0.8569], ["O", 0.6487, 0.3304, 0.9657], ["Ti", 0.5978, 0.7295, 0.8394], ["O", 0.2769, 0.0447, 0.8019], ["O", 0.3722, 0.9768, 0.6803], ["O", 0.7885, 0.3314, 0.9225], ["O", 0.8763, 0.4611, 0.7916], ["O", 0.5063, 0.5315, 0.6256], ["Ti", 0.1599, 0.7068, 0.932], ["O", 0.1045, 0.2217, 0.7646], ["Ti", 0.2476, 0.3754, 0.7818], ["O", 0.8209, 0.6392, 0.9647], ["O", 0.2541, 0.9362, 0.7354], ["O", 0.4877, 0.6307, 0.915], ["Ti", 0.5623, 0.6829, 0.6523]]}, "definitions": "The barrier for holes is the channel's valence edge less the insulator's, and that for electrons is the insulator's conduction edge less the channel's. By our own rule, the glass's valence edge passes over one filled level for every 20 anions, which in oxides usually puts it 0.2 to 0.7 eV under the highest, and with nitrogen can put it further. Its conduction edge passes over up to as many empty levels that are spread over fewer than ten atoms.", "run_times": ["r²SCAN and HSE06 on the channel's crystal (8 atoms): 8 s on 16 vCPUs (Intel Xeon).", "melt, quench and vibrations of the glass with PET-MAD, 6 runs (107 atoms): 2,342 to 2,543 s each on 4 vCPUs (AMD EPYC).", "r²SCAN relaxation of the glass in the DFT code, 6 runs (107 atoms): 296 to 766 s each on 16 vCPUs (AMD EPYC).", "levels of the glass in the DFT code, once with HSE06 and twice with dielectric-dependent PBE0, 6 runs (107 atoms): 340 to 568 s each on 16 vCPUs (AMD EPYC, Intel Xeon).", "melt and quench of the insulator on the channel with PET-MAD, 10 runs (287 atoms): 739 to 6,506 s each on 16 vCPUs (AMD EPYC, Intel Xeon).", "r²SCAN relaxation of the stack in the DFT code, 10 runs (383 atoms): 251 to 611 s each on 16 vCPUs (Intel Xeon)."]}